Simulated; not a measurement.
{"material": "amorphous SiO₂/largely crystalline HfO₂ with an oxide layer of Ga, at 3.6×10¹⁴ cations/cm²", "family": "thinner and thicker dipole layers between amorphous silica and largely crystalline hafnia", "design": {"dopant": "Ga", "codopant": null, "share": 50, "cations": 4}, "added_cations_1e14_per_cm2": {"Ga": 3.63}, "method": "Learned potentials made this structure. NEP89 quenched the two films, and PET-MAD relaxed them, and then, with every mass set to 25 u, melted the middle of the stack at 5000 K, held it at 3200 K for 4.5 ps, cooled it to 1400 K in 9 ps and then to 100 K, and relaxed it. r²SCAN at 500 eV (PAW, Γ point, dipole correction) then relaxed it for up to 12 steps, towards 0.12 eV/Å. Atoms tagged 0 stayed where the potentials put them, and those tagged 2 moved as one body. The undoped stacks' and crystalline oxides' values were calculated beforehand in the DFT code, with the same PAW files. A threshold shift is the vacuum step of a blank, which is the same stack with a layer of HfO₂, less this stack's. The blank's layer has as many cations as this one. What HSE06 adds to the blank is taken from a blank with eight. No cell was tested for whether bonds still join the silica to the hafnia.", "check_against_measurements": "At this dose the method failed its check. With La, Al and Y, mean shifts from the blank were 0.165 V off, where predicting no shift gives 0.166, though the three came out in the measured order. From the stack with no layer, which wasn't the check's zero, they were 0.05 V off. The measured values were interpolated or scaled from other doses, and the other elements and quantities are unchecked at this one. No measured shift was compared for Ga.", "limits": "There is no silicon channel, gate metal or fixed charge, and the layer was put at the interface by hand. The potentials have no explicit long-range electrostatics. PET-MAD's energies favour large dipoles more than r²SCAN's do, so it probably exaggerates differences between layers. The slab's free faces can set its gap. The melt's height is fixed by an assumed volume for each oxide, which the added thickness mostly repeats.", "note": "This is one small glass. Its step scatters from glass to glass by 0.6 to 1.2 V, depending on the layer, so only the mean of many is a prediction. A state's shares are as the DFT code divides it among the atoms, and another division would give other shares.", "zero_of_the_shifts": "The blank only adds HfO₂ to HfO₂, which should shift nothing, yet its vacuum step lies 0.21 ± 0.05 V from that of the stack with no layer, for an unknown cause. So the zero of these shifts is unsure by about that much, and those from the blank were mostly more negative than the measured ones.", "threshold_shift_of_all_cells_V": {"mean": 0.1, "standard_error": 0.074, "cells": 126, "mean_from_the_stack_with_no_layer": 0.311}, "r2SCAN": {"vacuum_step_hafnia_less_silica_eV": -2.09, "slab_gap_eV": 4.039, "highest_filled_state_shares": {"Si": 0.0, "O": 0.94, "Hf": 0.03, "Ga": 0.02}, "lowest_empty_state_shares": {"Si": 0.0, "O": 0.45, "Hf": 0.54, "Ga": 0.01}, "threshold_shift_V": 0.117, "largest_force_left_eV_per_angstrom": 0.451, "dopants": {"Ga": {"effective_coordination_number": 4.05, "oxygen_bond_angstrom": 1.861, "share_of_its_oxygens_on_Si": 0.43, "share_of_its_oxygens_on_Hf": 0.79}}, "Si_O_Si_bridges": 39, "oxygens_on_one_Si": 18, "O_O_bonds": 0}, "structure_from_the_learned_potentials": {"cell_angstrom": [10.5, 10.5, 28.0], "elements": "Si O O O O O Si Si Si O O Si O O O O Si O Si O O Si Si O O O Si O O Si O O Si Si O Si O Si O O Si Si Si O O O O O Si O O O O O O O O O Si O O O Si O Si O Si O O O Si O Hf Hf Hf O O O O O O O O O O O O Hf Hf Hf O O Hf Hf Hf O Hf Hf O Hf Hf O O O O O Hf O O O Hf Hf O Hf O O O Hf O Hf O O O O O O O O Hf O O O O O O Hf Hf Hf O Hf O O O O Ga O Ga Ga O Ga O O O O", "tags": "1110001011101001010110000001010001111000110010010101001010110110100101012222112221122111111211222121212111221111211122122111122222122121222111221111111111", "positions_angstrom": [[8.696, 3.982, 10.907], [8.994, 5.243, 9.969], [4.195, 10.122, 9.766], [1.648, 9.165, 5.781], [3.771, 7.743, 5.403], [7.476, 1.032, 6.044], [2.27, 1.126, 18.039], [8.667, 5.42, 8.457], [7.404, 5.754, 13.206], [10.121, 1.52, 15.223], [5.136, 3.453, 11.425], [5.131, 8.196, 6.19], [0.132, 8.723, 12.177], [7.151, 5.95, 8.338], [3.136, 3.356, 7.347], [4.451, 8.782, 12.118], [9.757, 3.975, 6.435], [8.326, 4.754, 12.278], [4.71, 3.02, 7.319], [0.065, 9.434, 14.775], [1.856, 4.178, 9.628], [0.182, 9.459, 6.397], [2.316, 7.725, 6.1], [6.136, 0.165, 8.066], [9.752, 8.157, 6.06], [8.655, 4.036, 7.624], [6.038, 0.501, 6.507], [0.548, 0.699, 12.846], [9.465, 2.635, 5.63], [1.01, 4.337, 11.008], [4.958, 1.707, 6.381], [1.26, 6.576, 5.68], [10.224, 6.617, 6.245], [0.608, 0.516, 14.453], [5.105, 9.455, 14.794], [5.926, 2.635, 10.285], [6.488, 4.648, 13.992], [5.891, 5.716, 7.349], [1.317, 1.88, 8.648], [0.708, 3.971, 7.152], [5.791, 10.29, 9.6], [2.116, 4.97, 13.667], [0.189, 0.71, 8.807], [9.818, 6.382, 7.816], [7.489, 3.148, 10.281], [0.458, 9.828, 7.973], [9.933, 0.17, 5.681], [6.154, 1.052, 10.552], [9.016, 1.282, 6.398], [10.184, 3.334, 11.034], [6.062, 6.858, 6.174], [10.432, 0.292, 10.341], [9.345, 1.273, 8.018], [4.539, 5.926, 8.24], [3.462, 7.642, 10.056], [2.402, 7.455, 7.71], [6.342, 6.83, 12.386], [9.585, 5.311, 5.507], [0.673, 10.135, 11.631], [1.837, 4.011, 12.375], [4.741, 8.423, 7.761], [2.19, 9.815, 11.223], [7.083, 8.268, 11.567], [5.104, 2.772, 8.863], [3.554, 9.092, 10.825], [5.697, 9.625, 5.684], [1.774, 3.389, 8.217], [0.636, 5.888, 11.16], [5.662, 4.224, 6.749], [2.191, 4.09, 14.985], [3.788, 7.325, 8.517], [6.474, 8.926, 10.2], [4.441, 4.616, 22.157], [7.941, 9.869, 22.175], [6.191, 1.952, 21.06], [7.941, 0.837, 20.783], [2.215, 6.844, 18.906], [1.019, 6.22, 13.841], [6.193, 8.575, 22.544], [4.442, 3.364, 20.572], [7.945, 8.618, 20.59], [7.32, 6.697, 17.449], [8.517, 4.099, 16.302], [6.189, 5.764, 22.59], [6.188, 0.518, 22.596], [4.607, 2.921, 14.509], [5.354, 3.145, 16.862], [4.528, 7.47, 13.61], [6.212, 8.084, 16.586], [3.331, 9.622, 15.759], [8.562, 6.66, 13.832], [4.441, 0.836, 20.775], [9.92, 6.947, 12.257], [3.461, 3.023, 16.193], [4.44, 9.871, 22.172], [0.941, 0.838, 20.776], [0.941, 4.618, 22.162], [9.814, 2.561, 16.953], [4.443, 8.616, 20.588], [4.83, 10.2, 18.782], [7.94, 4.616, 22.16], [2.721, 2.238, 19.075], [2.691, 0.521, 22.593], [9.585, 1.773, 18.86], [9.903, 7.031, 18.871], [5.546, 6.903, 15.177], [2.693, 7.206, 21.069], [9.688, 3.324, 22.535], [2.99, 4.458, 17.501], [2.168, 0.516, 14.925], [6.747, 3.005, 15.562], [1.723, 4.779, 18.845], [9.694, 8.577, 22.546], [9.093, 5.915, 17.303], [10.006, 7.245, 16.128], [8.436, 7.552, 11.124], [7.942, 6.092, 20.777], [9.69, 1.955, 21.064], [2.128, 10.142, 18.655], [9.692, 7.208, 21.07], [2.693, 5.765, 22.59], [6.135, 1.218, 19.005], [7.936, 1.612, 16.892], [0.063, 4.453, 17.84], [4.401, 8.778, 17.342], [2.692, 3.325, 22.528], [0.936, 3.364, 20.578], [9.692, 0.52, 22.597], [2.691, 1.954, 21.058], [7.94, 3.365, 20.575], [6.933, 1.481, 14.36], [9.691, 5.765, 22.59], [0.943, 6.089, 20.776], [1.76, 8.495, 16.608], [0.941, 8.615, 20.588], [8.007, 0.474, 18.495], [0.941, 9.871, 22.171], [6.192, 7.207, 21.068], [6.19, 3.323, 22.529], [0.914, 8.403, 18.433], [6.596, 9.39, 18.3], [3.677, 5.552, 13.298], [4.442, 6.09, 20.771], [2.691, 8.577, 22.542], [1.086, 7.689, 15.034], [3.711, 0.847, 17.155], [6.73, 10.238, 14.186], [4.882, 3.994, 13.107], [1.377, 1.99, 17.026], [9.328, 9.052, 16.087], [7.595, 9.241, 15.618], [2.809, 8.151, 14.381], [7.239, 9.352, 12.721], [9.641, 9.648, 17.793]]}, "structure_after_r2SCAN": {"cell_angstrom": [10.5, 10.5, 28.0], "elements": "Si O O O O O Si Si Si O O Si O O O O Si O Si O O Si Si O O O Si O O Si O O Si Si O Si O Si O O Si Si Si O O O O O Si O O O O O O O O O Si O O O Si O Si O Si O O O Si O Hf Hf Hf O O O O O O O O O O O O Hf Hf Hf O O Hf Hf Hf O Hf Hf O Hf Hf O O O O O Hf O O O Hf Hf O Hf O O O Hf O Hf O O O O O O O O Hf O O O O O O Hf Hf Hf O Hf O O O O Ga O Ga Ga O Ga O O O O", "tags": "1110001011101001010110000001010001111000110010010101001010110110100101012222112221122111111211222121212111221111211122122111122222122121222111221111111111", "positions_angstrom": [[8.694, 3.986, 10.89], [8.989, 5.271, 9.979], [4.166, 10.168, 9.742], [1.648, 9.165, 5.781], [3.771, 7.743, 5.403], [7.476, 1.032, 6.044], [2.432, 1.362, 17.749], [8.667, 5.42, 8.457], [7.421, 5.826, 13.129], [10.243, 1.708, 15.22], [5.182, 3.512, 11.434], [5.131, 8.196, 6.19], [0.099, 8.811, 12.212], [7.151, 5.95, 8.338], [3.136, 3.356, 7.347], [4.477, 8.867, 12.099], [9.757, 3.975, 6.435], [8.246, 4.726, 12.248], [4.71, 3.02, 7.319], [0.031, 9.574, 14.777], [1.878, 4.152, 9.647], [0.182, 9.459, 6.397], [2.316, 7.725, 6.1], [6.136, 0.165, 8.066], [9.752, 8.157, 6.06], [8.655, 4.036, 7.624], [6.038, 0.501, 6.507], [0.6, 0.785, 12.836], [9.465, 2.635, 5.63], [1.03, 4.37, 11.017], [4.958, 1.707, 6.381], [1.26, 6.576, 5.68], [10.224, 6.617, 6.245], [0.626, 0.619, 14.444], [5.066, 9.557, 14.79], [5.932, 2.666, 10.282], [6.472, 4.824, 13.995], [5.891, 5.716, 7.349], [1.317, 1.88, 8.648], [0.708, 3.971, 7.152], [5.763, 10.335, 9.596], [2.156, 5.187, 13.621], [0.189, 0.71, 8.807], [9.818, 6.382, 7.816], [7.504, 3.15, 10.232], [0.458, 9.828, 7.973], [9.933, 0.17, 5.681], [6.126, 1.084, 10.566], [9.016, 1.282, 6.398], [10.196, 3.378, 11.057], [6.062, 6.858, 6.174], [10.425, 0.323, 10.347], [9.345, 1.273, 8.018], [4.539, 5.926, 8.24], [3.475, 7.67, 10.055], [2.402, 7.455, 7.71], [6.344, 6.929, 12.389], [9.585, 5.311, 5.507], [0.684, 10.196, 11.636], [1.834, 4.11, 12.431], [4.741, 8.423, 7.761], [2.178, 9.817, 11.214], [7.059, 8.353, 11.561], [5.104, 2.772, 8.863], [3.558, 9.126, 10.81], [5.697, 9.625, 5.684], [1.774, 3.389, 8.217], [0.666, 5.928, 11.087], [5.662, 4.224, 6.749], [2.298, 4.547, 15.072], [3.788, 7.325, 8.517], [6.449, 8.977, 10.188], [4.718, 4.896, 22.104], [8.218, 10.149, 22.122], [6.468, 2.232, 21.008], [8.218, 1.117, 20.73], [2.448, 7.256, 18.904], [0.999, 6.38, 13.709], [6.47, 8.855, 22.492], [4.719, 3.644, 20.52], [8.222, 8.898, 20.537], [7.377, 7.012, 17.567], [8.506, 4.323, 16.185], [6.466, 6.044, 22.537], [6.465, 0.798, 22.544], [4.603, 3.166, 14.558], [5.454, 3.525, 16.896], [4.555, 7.62, 13.658], [6.162, 8.316, 16.674], [3.297, 9.686, 15.8], [8.616, 6.704, 13.714], [4.718, 1.116, 20.722], [9.933, 7.018, 12.142], [3.55, 3.489, 16.29], [4.718, 10.151, 22.119], [1.218, 1.118, 20.723], [1.218, 4.898, 22.11], [9.912, 2.818, 16.876], [4.72, 8.896, 20.536], [4.954, 10.831, 18.65], [8.217, 4.896, 22.108], [3.269, 1.923, 19.0], [2.968, 0.801, 22.54], [9.83, 1.984, 18.766], [10.235, 7.03, 18.762], [5.403, 7.064, 15.36], [2.97, 7.486, 21.017], [9.965, 3.604, 22.483], [2.978, 4.726, 17.795], [2.138, 0.567, 14.99], [6.757, 3.198, 15.524], [1.533, 5.354, 18.811], [9.971, 8.857, 22.493], [9.042, 6.069, 17.188], [9.913, 7.358, 15.979], [8.407, 7.633, 11.086], [8.219, 6.372, 20.724], [9.967, 2.235, 21.012], [1.906, 10.413, 18.088], [9.97, 7.488, 21.018], [2.97, 6.045, 22.537], [6.406, 1.66, 18.963], [8.076, 1.84, 16.854], [0.017, 4.667, 17.723], [4.423, 9.143, 17.446], [2.969, 3.605, 22.475], [1.214, 3.644, 20.526], [9.969, 0.8, 22.544], [2.968, 2.234, 21.006], [8.218, 3.645, 20.522], [6.866, 1.598, 14.402], [9.968, 6.045, 22.538], [1.22, 6.369, 20.724], [1.804, 8.347, 16.519], [1.219, 8.895, 20.536], [8.199, 0.711, 18.458], [1.218, 10.151, 22.118], [6.469, 7.487, 21.016], [6.467, 3.603, 22.477], [1.029, 8.618, 18.33], [6.668, 9.824, 18.195], [3.704, 5.72, 13.193], [4.72, 6.37, 20.719], [2.968, 8.857, 22.49], [1.043, 7.824, 14.903], [3.863, 1.111, 16.854], [6.674, 10.358, 14.165], [4.883, 4.133, 13.08], [1.608, 2.494, 16.992], [9.269, 9.149, 16.048], [7.546, 9.343, 15.573], [2.792, 8.296, 14.283], [7.21, 9.442, 12.717], [9.64, 9.723, 17.752]]}, "run_times": ["melt and quench of 2 cells with the learned potential PET-MAD, 64 runs (154 atoms): 1,950 to 4,652 s each on 4 vCPUs (AMD EPYC, Intel Xeon).", "r²SCAN relaxation, 128 runs (154 atoms): 86 to 663 s each on 16 vCPUs (AMD EPYC, Intel Xeon).", "HSE06 single point, 4 runs (154 atoms): 330 to 685 s each on 16 vCPUs (AMD EPYC, Intel Xeon)."]}